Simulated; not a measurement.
{"title": "On FeCl₂(10-14), one Fe atom takes 2 PMe₃", "sort": "ligand addition", "process": "A model of a step in thermal atomic layer etching. Materials and reagents are varied systematically, so this pair needn't be a known or workable etch.", "surface": "FeCl₂(10-14). The reacting atom is one of the top Fe atoms, chosen for its low coordination. It starts with 5 Cl as neighbours, of which no Cl is terminal.", "notation": "Each energy is that of its equation's right side less the left, so it's negative where energy is released. What isn't in square brackets is a gas. PMe₃ is trimethylphosphine.", "series": [{"series": "On chlorides, heavier halides and chlorinated surfaces, a metal atom takes 2 PMe₃", "what_changes": "the surface", "here": "FeCl₂(10-14)"}, {"series": "On the (10-14) face of a dichloride of the CdCl₂ type, a metal atom takes 2 PMe₃", "what_changes": "the compound", "here": "FeCl₂"}, {"series": "On FeCl₂(10-14), one Fe atom takes 2 of a neutral base", "what_changes": "the ligand", "here": "PMe₃"}, {"series": "On FeCl₂(10-14), one Fe atom takes one PMe₃ after another", "what_changes": "their number", "here": 2}], "method": {"slab": "The slab was cut from the crystal, at r²SCAN+rVV10's lattice, as a stoichiometric and nonpolar one whose ending the learned potential PET-MAD chose. Both its sides were relaxed in r²SCAN+rVV10 before its lowest atoms were held. Its ions start in high spin, all parallel. The searches for lower electronic states keep that order, and no Hubbard U is used. For this record DFT relaxed all but the 18 held atoms of the slab's 72 (Fe₂₄Cl₄₈), in a periodic cell of 12.71 by 12.71 Å at 68° (1.50 nm²) that is 27.5 Å high.", "dft": "Plane-wave PAW DFT in our DFT code, with a cutoff of 570 eV (around which the plane waves fade out), the Γ point alone, Gaussian smearing of 0.02 eV and a dipole correction. Each gas is one molecule in a box, at the same cutoff. Structures were converged on r²SCAN+rVV10's own forces, to 0.03 eV/Å unless a doubt says otherwise, by our optimiser, in which a learned potential only chooses the next point. Each energy is then a single point with a search for lower electronic states, magnetic ones included. The values in HSE06-D3(BJ), rev-vdW-DF2 and RPBE are such single points on r²SCAN+rVV10's structures, and not those methods' own minima or saddles. RPBE has no dispersion term, so can put a state that dispersion binds, as it does a large adsorbed molecule, far too high.", "search": "Each changed surface was searched with the potential PET-MAD-S 1.6, learned from r²SCAN without spin, with D3(BJ) added, in 288 to 624 relaxations from random starts, short hot dynamics, ligands placed anew and hops of anions. That potential was shown Mg in place of Fe, and Zn for the reacting atom, and in a second search Fe itself there, for low spin. The lowest forms were then annealed and ranked again by a second learned potential, for further starts. Only forms in which every ligand is whole and bonded to the reacting atom, and no other metal atom has moved by over 1.6 Å, were counted. Those counts include a deeper search, from new starts and with more moves of anions, for the surface with 2 PMe₃ on its Fe atom and the surface without its Fe atom and 2 Cl. The vacancy was also searched without the limit on moves, which gained 0.1 eV at most. Molecules' shapes and spins were searched with the learned potential OrbMol-v2. DFT relaxed the lowest one or few of each, and its own lowest is given. A lower form may exist.", "crystal": "The bulk crystal is FeCl₂ in the space group C2/m, relaxed in r²SCAN+rVV10, with a 7×7×7 mesh of k-points. It starts as a ferromagnet, and its largest moment in μB ends at 3.7 in HSE06-D3(BJ), 3.6 in RPBE, 3.5 in rev-vdW-DF2 and 3.6 in r²SCAN+rVV10."}, "known_errors": ["This sort of step hasn't been checked against measurements on surfaces.", "A search with twice the effort and another seed led DFT to a form of one of the changed surfaces over 0.1 eV lower in 11 of 46 repeated cases (by up to 1.33 eV). Those repeats were made without any deeper search. On halides, slabs with 1.5 to 2.1 times the atoms changed 12 cases' energies by 0.076 eV on average (2.1% of their mean size), and by at most 0.22. VASP, on the same structures and where it found the same total moments, changed 26 cases' energies by 0.035 eV on average (1.3% of their mean size), and by at most 0.18. A finer k-mesh changed 24 cases' energies by 0.007 eV on average (0.2% of their mean size), and by at most 0.08.", "With two or more ligands on the atom, one search alone can miss a far lower form. ", "Molecules and crystals passed our check of the changes between like cases, against measured or tabulated enthalpies, which include the vibrations that these energies lack. r²SCAN+rVV10's mean errors, with their shares of the enthalpies' mean size, were 0.17 eV (5%) for 19 sublimations of halides, 0.10 eV (9%) for 13 gaseous dimers and adducts, 0.31 eV (33%) for 9 gas reactions that each exchange two to four F for Cl (half of it from InF₃ alone) and 0.33 eV (35%) for 4 reactions that form gaseous acetylacetonates. In the first two groups its values mostly lie above the enthalpies. On r²SCAN+rVV10's structures the four shares were 4, 8, 50 and 52% in HSE06-D3(BJ); 11, 10, 39 and 46% in rev-vdW-DF2; 43, 42, 41 and 53% in RPBE; 4, 5, 35 and 24% in ωB97M-V.", "Energies are electronic ones, extrapolated to no smearing, with no zero-point, thermal or entropy terms and no spin–orbit coupling. They hold for this slab and coverage, and the slab's size wasn't varied for this case.", "These are differences between minima. No barrier was calculated, nor any decomposition of the ligands, and each gas is the one written molecule, though some would condense or form larger ones."], "doubts": ["Some of these results are doubtful; see the notes after them."], "values": [{"quantity": "energy to take up the last ligand", "definition": "[the surface with 1 PMe₃ on its Fe atom] + PMe₃ → [the surface with 2 PMe₃ on its Fe atom]", "eV": {"r²SCAN+rVV10": -0.75, "HSE06-D3(BJ)": -0.82, "rev-vdW-DF2": -0.67, "RPBE": 0.39}, "agreement": "The 3 methods with dispersion agree on the sign, and span 0.15 eV, or 20% of r²SCAN+rVV10's value. RPBE, without dispersion, has the opposite sign to r²SCAN+rVV10."}, {"quantity": "energy for the atom to leave with its ligands", "definition": "[the surface with 2 PMe₃ on its Fe atom] → [the surface without its Fe atom and 2 Cl] + FeCl₂(PMe₃)₂", "eV": {"r²SCAN+rVV10": 1.71, "HSE06-D3(BJ)": 3.13, "rev-vdW-DF2": 0.79, "RPBE": -1.49}, "agreement": "The 3 methods with dispersion agree on the sign, and span 2.34 eV, or 137% of r²SCAN+rVV10's value. RPBE, without dispersion, has the opposite sign to r²SCAN+rVV10."}, {"quantity": "energy for the atom to leave as its plain halide", "definition": "[the starting surface] → [the surface without its Fe atom and 2 Cl] + FeCl₂", "eV": {"r²SCAN+rVV10": 2.41, "HSE06-D3(BJ)": 3.52, "rev-vdW-DF2": 1.51, "RPBE": 0.19}, "agreement": "The 3 methods with dispersion agree on the sign, and span 2.01 eV, or 83% of r²SCAN+rVV10's value. RPBE, without dispersion, has the same sign as r²SCAN+rVV10."}, {"quantity": "energy of the whole removal from this site", "definition": "[the starting surface] + 2 PMe₃ → [the surface without its Fe atom and 2 Cl] + FeCl₂(PMe₃)₂", "eV": {"r²SCAN+rVV10": -0.39, "HSE06-D3(BJ)": 0.92, "rev-vdW-DF2": -1.09, "RPBE": -1.66}, "agreement": "The 3 methods with dispersion disagree on the sign, and span 2.01 eV, at least twice the size of r²SCAN+rVV10's value. RPBE, without dispersion, has the same sign as r²SCAN+rVV10."}, {"quantity": "energy of the whole removal from the bulk crystal", "definition": "[one Fe atom's share of the bulk crystal] + 2 PMe₃ → FeCl₂(PMe₃)₂", "eV": {"r²SCAN+rVV10": -0.64, "HSE06-D3(BJ)": -0.37, "rev-vdW-DF2": -0.73, "RPBE": -1.17}, "agreement": "The 3 methods with dispersion agree on the sign, and span 0.36 eV, or 56% of r²SCAN+rVV10's value. RPBE, without dispersion, has the same sign as r²SCAN+rVV10."}], "notes": ["With 2 PMe₃, 2 of the surface's own Cl have gone to new sites, and that state's energy includes this, on which the methods can differ much.", "In RPBE and rev-vdW-DF2 a slab has next to no gap where r²SCAN+rVV10 gives it one, so those values are less sure.", "HSE06-D3(BJ)'s values are less sure, since the program warned of the starting surface, the surface with 1 PMe₃ on its Fe atom, the surface with 2 PMe₃ on its Fe atom and the surface without its Fe atom and 2 Cl (dispersion reference change).", "D3's coefficients for Fe switch near these structures, by a step of about 0.16 eV for each such atom, so HSE06-D3(BJ)'s values, and any that build on them, are less sure."], "states": {"about": "All of these are r²SCAN+rVV10's, unless a key names another method. An atom's number is its place in the cell, and a bonded neighbour is any atom within about 1.3 times the sum of the covalent radii. Atoms' moments are Hirshfeld's. A slab's gap and edges are those of the whole thin slab at its k-points, surface states and underside included, so they aren't the material's own. Where a molecule has no bound empty level, its LUMO is a state of its box. The dipole is the whole cell's, and is positive where its positive end is on top. Numbers differ from state to state. Positions are those of the reacting atom, its ligands and their bonded neighbours, or of the atoms around a vacancy, with the vacuum along +z.", "each": [{"state": "the starting surface", "formula": "Fe₂₄Cl₄₈", "bonded_neighbours_Å": {"Fe22": "Cl62 2.31, Cl58 2.39, Cl61 2.39, Cl59 2.41, Cl60 2.60"}, "bonds_that_tie_it_to_the_surface_Å": {"Fe22": [2.31, 2.39, 2.39, 2.41, 2.6]}, "bader_charges_e": {"Fe22": 1.3}, "moments_muB": {"cell": 96.0, "Fe22": 3.62, "sizes on the other Fe": "3.60 to 3.62"}, "gap_eV": {"r²SCAN+rVV10": 0.73, "HSE06-D3(BJ)": 3.29}, "band_edges_from_the_vacuum_eV": {"r²SCAN+rVV10": {"highest_filled": -5.53, "lowest_empty": -4.8}, "HSE06-D3(BJ)": {"highest_filled": -7.01, "lowest_empty": -3.72}}, "dipole_e_Å": 0.0, "positions_Å": "Fe22 0.01 0.09 13.73; Cl58 -0.02 -0.10 11.35; Cl59 2.34 -0.48 13.88; Cl60 -0.56 -2.44 13.88; Cl61 0.69 2.32 14.27; Cl62 -2.22 0.36 14.27"}, {"state": "the surface with 1 PMe₃ on its Fe atom", "formula": "Fe₂₄PC₃H₉Cl₄₈", "other_starts_relaxed_by_dft_lie_higher_by_eV": [0.0, 0.0], "bonded_neighbours_Å": {"Fe22": "Cl62 2.35, Cl61 2.49, Cl59 2.51, Cl60 2.60, Cl58 2.61, P73 2.42"}, "bonds_that_tie_it_to_the_surface_Å": {"Fe22": [2.35, 2.49, 2.51, 2.6, 2.61]}, "ligands'_bonds_to_metal_atoms_Å": ["PMe₃: P73–Fe22 2.42"], "rise_from_its_starting_place_Å": 0.42, "bader_charges_e": {"Fe22": 1.23, "P73": 1.71, "sum over the ligands": 0.19}, "moments_muB": {"cell": 96.0, "Fe22": 3.59, "sizes on the other Fe": "3.60 to 3.62"}, "gap_eV": {"r²SCAN+rVV10": 0.64, "HSE06-D3(BJ)": 3.14}, "dipole_e_Å": 0.77}, {"state": "the surface with 2 PMe₃ on its Fe atom", "formula": "Fe₂₄P₂C₆H₁₈Cl₄₈", "other_starts_relaxed_by_dft_lie_higher_by_eV": [0.28, 0.29, 0.29, 0.3, 0.81], "bonded_neighbours_Å": {"Fe22": "Cl61 2.37, Cl62 2.38, P86 2.37, P73 2.37"}, "bonds_that_tie_it_to_the_surface_Å": {"Fe22": [2.37, 2.38]}, "ligands'_bonds_to_metal_atoms_Å": ["PMe₃: P73–Fe22 2.37", "PMe₃: P86–Fe22 2.37"], "rise_from_its_starting_place_Å": 1.38, "bader_charges_e": {"Fe22": 1.08, "P73": 1.73, "P86": 1.72, "sum over the ligands": 0.45}, "moments_muB": {"cell": 96.0, "Fe22": 3.56, "sizes on the other Fe": "3.59 to 3.62"}, "gap_eV": {"r²SCAN+rVV10": 0.64, "HSE06-D3(BJ)": 3.15}, "band_edges_from_the_vacuum_eV": {"r²SCAN+rVV10": {"highest_filled": -4.66, "lowest_empty": -4.02}, "HSE06-D3(BJ)": {"highest_filled": -6.18, "lowest_empty": -3.03}}, "dipole_e_Å": 0.64, "positions_Å": "Fe22 0.55 -0.89 15.11; Cl61 2.58 -0.71 13.90; Cl62 -0.37 -2.69 13.87; P73 1.23 -1.86 17.17; C74 0.66 -3.57 17.42; C75 0.63 -0.96 18.63; C76 3.03 -1.96 17.40; H77 -0.43 -3.60 17.38; H78 1.02 -3.95 18.38; H79 1.05 -4.20 16.62; H80 -0.46 -0.93 18.61; H81 0.97 -1.45 19.54; H82 1.01 0.06 18.60; H83 3.46 -2.56 16.60; H84 3.45 -0.95 17.34; H85 3.26 -2.41 18.36; P86 -0.76 1.08 14.87; C87 0.06 2.43 13.97; C88 -2.31 0.82 13.96; C89 -1.30 1.87 16.41; H90 0.46 2.07 13.02; H91 0.86 2.84 14.59; H92 -0.66 3.22 13.76; H93 -2.77 1.77 13.73; H94 -2.12 0.29 13.03; H95 -3.01 0.26 14.59; H96 -1.90 1.17 16.99; H97 -1.90 2.76 16.17; H98 -0.42 2.17 16.99"}, {"state": "PMe₃", "formula": "PC₃H₉", "bader_charges_e": {"P1": 1.6}}, {"state": "the surface without its Fe atom and 2 Cl", "formula": "Fe₂₃Cl₄₆", "other_starts_relaxed_by_dft_lie_higher_by_eV": [0.99], "bonded_neighbours_Å": {"Cl57": "Fe23 2.36, Fe22 2.37", "Cl58": "Fe21 2.25, Fe22 2.45", "Cl59": "Fe14 2.23, Fe23 2.47", "Fe22": "Cl57 2.37, Cl58 2.45, Cl51 2.47, Cl47 2.47, Cl56 2.51, Cl45 2.57", "Fe23": "Cl57 2.36, Cl54 2.46, Cl51 2.47, Cl59 2.47, Cl43 2.53, Cl49 2.56", "Fe21": "Cl58 2.25, Cl63 2.27, Cl56 2.31, Cl55 2.32", "Fe14": "Cl59 2.23, Cl60 2.28, Cl43 2.31, Cl44 2.35"}, "moments_muB": {"cell": 92.0, "sizes on the other Fe": "3.52 to 3.66"}, "gap_eV": {"r²SCAN+rVV10": 0.65, "HSE06-D3(BJ)": 3.09}, "dipole_e_Å": 0.1, "positions_Å": "Fe14 1.84 9.20 13.54; Fe21 8.32 13.50 13.52; Fe22 7.15 11.31 11.53; Fe23 4.30 9.38 11.49; Cl57 4.81 11.68 11.45; Cl58 7.26 11.57 13.97; Cl59 4.03 9.35 13.95"}, {"state": "FeCl₂(PMe₃)₂", "formula": "FeP₂C₆H₁₈Cl₂", "other_starts_relaxed_by_dft_lie_higher_by_eV": [0.0, 0.47], "bonded_neighbours_Å": {"Fe1": "Cl2 2.20, Cl3 2.20, P17 2.36, P4 2.36"}, "bader_charges_e": {"Fe1": 1.07, "Cl2": -0.68, "Cl3": -0.68, "P4": 1.7, "P17": 1.7}, "moments_muB": {"molecule": 4.0, "Fe1": 3.42, "Cl2": 0.21, "Cl3": 0.21}, "homo_lumo_gap_eV": {"r²SCAN+rVV10": 1.72, "HSE06-D3(BJ)": 4.03}, "positions_Å": "Fe1 8.73 10.55 9.71; Cl2 10.55 10.05 10.85; Cl3 6.70 11.15 10.31; P4 9.46 12.30 8.29; C5 8.20 13.00 7.17; C6 10.02 13.75 9.23; C7 10.87 11.96 7.19; H8 7.33 13.29 7.77; H9 7.88 12.24 6.46; H10 8.58 13.86 6.63; H11 10.36 14.55 8.57; H12 9.20 14.12 9.85; H13 10.84 13.45 9.89; H14 11.70 11.57 7.79; H15 11.20 12.86 6.67; H16 10.59 11.20 6.46; P17 8.33 8.65 8.36; C18 7.52 7.31 9.29; C19 7.23 8.86 6.92; C20 9.81 7.83 7.67; H21 6.58 7.68 9.70; H22 8.16 7.02 10.13; H23 7.33 6.44 8.66; H24 7.01 7.90 6.44; H25 7.70 9.52 6.20; H26 6.30 9.31 7.26; H27 9.54 6.91 7.14; H28 10.50 7.61 8.48; H29 10.31 8.51 6.97"}, {"state": "FeCl₂", "formula": "FeCl₂", "bonded_neighbours_Å": {"Fe1": "Cl2 2.11, Cl3 2.11"}, "bader_charges_e": {"Fe1": 1.21, "Cl3": -0.6}, "moments_muB": {"molecule": 4.0, "Fe1": 3.66, "Cl2": 0.17, "Cl3": 0.17}}]}, "notes_on_the_results": {"doubts": ["In the surface without its Fe atom and 2 Cl two Fe atoms are only 2.65 Å apart, against 3.41 at the start, so they may have bonded.", "Against the bulk crystal the vacancy costs 0.25 eV in r²SCAN+rVV10 but 1.29 in HSE06-D3(BJ), so its form may be peculiar to the former."]}, "run_times": ["r²SCAN+rVV10 relaxation in our DFT code, with the learned potential PET-MAD choosing the steps, 18 runs (69 to 98 atoms): 390 to 5,488 s each on 16 vCPUs (AMD EPYC, Intel Xeon).", "r²SCAN+rVV10 single point in our DFT code, with a search for lower electronic states, 18 runs (69 to 98 atoms): 267 to 2,430 s each on 16 vCPUs (AMD EPYC, Intel Xeon, Intel Xeon 6975P-C).", "search for low forms with the learned potential PET-MAD and D3(BJ), 9 runs (69 to 98 atoms): 469 to 2,519 s each on 16 vCPUs (AMD EPYC, Intel Xeon).", "search for low forms with the learned potential PET-MAD and D3(BJ) (72 atoms): 801 s on 32 vCPUs (Intel Xeon).", "rev-vdW-DF2 single point in our DFT code, with a search for lower electronic states, 5 runs (69 to 98 atoms): 114 to 531 s each on 16 vCPUs (AMD EPYC, Intel Xeon).", "RPBE single point in our DFT code, with a search for lower electronic states, 5 runs (69 to 98 atoms): 156 to 503 s each on 16 vCPUs (AMD EPYC, Intel Xeon).", "HSE06-D3(BJ) single point in our DFT code, with a search for lower electronic states, 4 runs (69 to 85 atoms): 55 to 69 s each on one H200.", "anneals by molecular dynamics, and relaxations with a learned potential, and not DFT, 4 runs (69 to 98 atoms): 30 to 119 s each on one shared H100.", "HSE06-D3(BJ) single point in our DFT code, with a search for lower electronic states (98 atoms): 80 s on one H100.", "search for a molecule's low forms with the learned potential OrbMol-v2, 3 runs (3 to 29 atoms): 17 to 197 s each on 8 vCPUs (AMD EPYC, Intel Xeon).", "r²SCAN+rVV10 relaxation of a molecule in our DFT code, with the learned potential OrbMol-v2 choosing the steps, 5 runs (3 to 29 atoms): 23 to 1,213 s each on 16 vCPUs (AMD EPYC, Intel Xeon).", "r²SCAN+rVV10 single point of a molecule in our DFT code, with a search for lower electronic states, 2 runs (3 to 13 atoms): 38 to 71 s each on 8 vCPUs (AMD EPYC).", "rev-vdW-DF2 single point of a molecule in our DFT code, with a search for lower electronic states, 2 runs (3 to 13 atoms): 22 to 40 s each on 8 vCPUs (AMD EPYC).", "RPBE single point of a molecule in our DFT code, with a search for lower electronic states, 2 runs (3 to 13 atoms): 13 to 18 s each on 8 vCPUs (AMD EPYC).", "HSE06-D3(BJ) single point of a molecule in our DFT code, with a search for lower electronic states (13 atoms): 32 s on 8 vCPUs (AMD EPYC).", "ωB97M-V single point of a molecule in our DFT code, with a search for lower electronic states (13 atoms): 83 s on 8 vCPUs (AMD EPYC).", "r²SCAN+rVV10 single point of a molecule in our DFT code, with a search for lower electronic states, 3 runs (29 atoms): 153 to 278 s each on 16 vCPUs (AMD EPYC, Intel Xeon).", "rev-vdW-DF2 single point of a molecule in our DFT code, with a search for lower electronic states (29 atoms): 205 s on 16 vCPUs (Intel Xeon).", "RPBE single point of a molecule in our DFT code, with a search for lower electronic states (29 atoms): 109 s on 16 vCPUs (AMD EPYC).", "HSE06-D3(BJ) single point of a molecule in our DFT code, with a search for lower electronic states (29 atoms): 25 s on one H100.", "ωB97M-V single point of a molecule in our DFT code, with a search for lower electronic states, 2 runs (3 to 29 atoms): 23 to 51 s each on one H100.", "HSE06-D3(BJ) single point of a molecule in our DFT code, with a search for lower electronic states (3 atoms): 13 s on one H200.", "r²SCAN+rVV10 single point of the bulk crystal in our DFT code, with a search for lower electronic states (3 atoms): 26 s on 16 vCPUs (AMD EPYC).", "rev-vdW-DF2 single point of the bulk crystal in our DFT code, with a search for lower electronic states (3 atoms): 12 s on 16 vCPUs (AMD EPYC).", "RPBE single point of the bulk crystal in our DFT code, with a search for lower electronic states (3 atoms): 18 s on 16 vCPUs (AMD EPYC).", "HSE06-D3(BJ) single point of the bulk crystal in our DFT code, with a search for lower electronic states (3 atoms): 410 s on 16 vCPUs (AMD EPYC)."]}